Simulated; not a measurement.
{"fragment": "Ni(tmeda)", "formula": "NiC6H16N2", "abbreviations": {"tmeda": "tetramethylethylenediamine, C6H16N2"}, "face": "NiSi₂(111)", "about": "Part of a network of reactions for the thermal atomic layer deposition of NiSi2 on itself. The slab was cut from the crystal at rev-vdW-DF2's lattice (a = 5.437 Å), and is 10.9 Å thick, with its lowest 50% of atoms held and Si outermost. In rev-vdW-DF2 it had the lowest surface energy of 18 endings of 9 low-index faces that aren't polar, each in its smallest cell, at chemical potentials midway between those of the film's equilibria with its two neighbouring solids. In rev-vdW-DF2's tests of this slab with Cl, CO and an adatom, a finer k-mesh than the energies' moved an energy of adsorption by up to 0.02 eV (2.5%), a wider cell (where the site was the same) by 0.009 eV (1.1%), and more held layers by 0.01 eV (1.2%), where the percentages are of those energies' mean size.", "method": "Plane-wave PAW DFT. rev-vdW-DF2 made the structures and vibrations, from starts that learned potentials proposed, and r²SCAN+rVV10, optB88-vdW and RPBE are single points on those structures. optB88-vdW is close kin to rev-vdW-DF2, so their agreement shows little, and RPBE has no dispersion, so it binds large fragments too weakly. A star marks what is adsorbed. Each fragment is alone in its cell on a clean face, where a film that grows is crowded and rough. Energies are electronic, with no zero-point energy unless they say so. The slab is Ni36Si72, with its lowest 54 atoms held, in a cell of 1.15 nm² by 30 Å, with a dipole correction. Its k-mesh is 2×2 shifted for structures and 3×3 shifted for energies, which are extrapolated from a Gaussian smearing of 0.2 eV. Each energy had a search for lower electronic states. rev-vdW-DF2's also tested for a magnet, and the other methods have spin only where it found one. Free molecules and solids were relaxed in rev-vdW-DF2 too, in cells and meshes of their own, and each method has one cutoff for them and the slab. Atoms count as bonded within 1.22 times the sum of their covalent radii plus 0.1 Å, and hollows of different stacking aren't told apart. Wavenumbers are with the slab held still, so by the reduced mass the stretch of a bond to one of its atoms is too low, by up to about half where that atom is much the lighter.", "search": "The learned potential PET-MAD relaxed 112 starts, which were made by docking it at random sites. It then tried 96 changes to the lowest. Another learned potential relaxed 144 more starts. DFT relaxed 3 of the proposed structures.", "known_errors": ["Against 9 binding energies of H, O and small molecules on Ru, Rh and Ir, derived from measurements, the mean absolute error was 0.33 eV (29% of the mean size) in rev-vdW-DF2, 0.49 (43%) in r²SCAN+rVV10, 0.33 (29%) in optB88-vdW and 0.29 (25%) in RPBE. In rev-vdW-DF2, all of them were too strong. RPBE's error is mostly that of NH₃ and two alkanes, which it binds too weakly or not at all. In rev-vdW-DF2, 7 differences between them of over 0.2 eV (0.61 on average) were 25% off, and 100% had the right sign. So rev-vdW-DF2 missed our pass mark (0.2 eV and 25%, with differences under 50% off and 85% right in sign). Trends between faces are barely tested. No measured case had a halogen, a precursor or a large ligand, or was on Mo or a compound.", "In all 26 whole reactions that were checked against tabulated enthalpies (of metal halides, carbonyls and RuO₄), all four methods put the way from the gaseous precursor to the film too far uphill, by a mean 1.6 to 1.9 eV a molecule (47% to 57% of the mean size). Their spread doesn't show this error, and how it's shared among the steps is unknown.", "A random 75 early fragments were searched again, about three times as hard and from another seed. In rev-vdW-DF2 that found a state over 0.1 eV lower (3% of a mean formation energy) in 6 of them, by at most 0.8 eV. The larger ones among them had had about 50 to 65 starts on PET-MAD, where later ones have 112."], "formation_energy_eV": {"reaction": "Ni(solid) + 6 CH4(g) + 2 NH3(g) → Ni(tmeda)* + 7 H2(g)", "rev-vdW-DF2": 3.86, "r²SCAN+rVV10": 4.38, "optB88-vdW": 3.78, "RPBE": 6.7, "range": "2.92 eV, 62% of their mean size (0.60 eV without RPBE)", "signs": "agree"}, "in_rev-vdW-DF2": {"bonded": "Ni to 3 Ni and 4 Si; N to 1 Si", "bonds_to_the_slab_Å": {"Ni1–Si(s)": [2.26, 2.32, 2.34, 2.34], "Ni1–Ni(s)": [2.62, 2.63, 2.65], "N17–Si(s)": [2.33]}, "own_bonds_Å": {"Ni1–N6": 2.13, "C2–N6": 1.48, "N6–C7": 1.48, "N6–C11": 1.49, "C11–C14": 1.53, "C14–N17": 1.5, "N17–C18": 1.48, "N17–C22": 1.48}, "bader_charge_e": 0.04, "bader_charges_e": {"Ni1": -0.08, "C2": 0.3, "N6": -0.92, "C7": 0.3, "C11": 0.29, "C14": 0.28, "N17": -0.99, "C18": 0.29, "C22": 0.29}, "work_function_eV": {"clean": 4.74, "with_it": 3.03}, "d_band_centre_of_the_bonded_atoms_when_clean_eV": -2.67, "largest_move_of_a_slab_atom_Å": 0.16, "wavenumbers_cm-1": "57 64 67 107 141 146 160 172 192 201 216 241 245 257 286 303 310 314 341 414 440 449 482 501 760 796 850 967 972 1008 1014 1042 1053 1077 1089 1129 1139 1165 1174 1221 1224 1261 1302 1333 1377 1388 1394 1410 1413 1418 1422 1425 1427 1430 1439 1444 1445 1450 1456 2866 2875 2882 2893 2898 2903 2931 2949 2989 2993 3004 3006 3025 3035 3039 3039", "poses_and_their_eV_above_it_on_the_structures_mesh": [["Ni to 3 Ni and 4 Si; N to 1 Si", 0.0], ["Ni to 3 Ni and 4 Si", 0.15], ["Ni to 3 Ni and 4 Si", 0.19]], "structure_Å": "Ni1 0.00 0.00 0.66; C2 0.21 1.35 3.24; H3 0.40 1.41 4.33; H4 -0.82 1.65 3.03; H5 0.88 2.04 2.71; N6 0.43 -0.03 2.74; C7 -0.49 -0.94 3.46; H8 -0.39 -1.96 3.08; H9 -0.29 -0.93 4.55; H10 -1.52 -0.61 3.27; C11 1.86 -0.37 3.01; H12 2.45 0.27 2.33; H13 2.10 -0.07 4.05; C14 2.21 -1.84 2.80; H15 1.57 -2.28 2.03; H16 2.03 -2.40 3.74; N17 3.62 -2.10 2.38; C18 4.61 -1.15 2.92; H19 5.61 -1.46 2.60; H20 4.57 -1.13 4.03; H21 4.44 -0.14 2.53; C22 4.00 -3.47 2.80; H23 4.03 -3.52 3.91; H24 3.27 -4.19 2.40; H25 4.99 -3.72 2.40; Si(s) -0.03 0.03 -1.60; Ni(s) 1.90 -1.08 -0.79; Ni(s) -0.03 2.24 -0.75; Ni(s) -1.95 -1.08 -0.74; Si(s) -0.03 -2.22 -0.01; Si(s) -1.96 1.14 0.06; Si(s) 1.92 1.15 -0.04; Si(s) 3.79 -2.16 0.05"}, "run_times": ["a search for a fragment's poses with the learned potential PET-MAD (133 atoms): 1,034 s on 16 vCPUs (AMD EPYC).", "relaxations with a learned potential, and not DFT (133 atoms): 31 s on one shared H100.", "rev-vdW-DF2 relaxation of a slab, 4 runs (108 to 133 atoms): 33 to 302 s each on 16 vCPUs (AMD EPYC).", "rev-vdW-DF2 single point on a slab, with a search for lower electronic states, 3 runs (108 to 133 atoms): 26 to 455 s each on 16 vCPUs (AMD EPYC).", "r²SCAN+rVV10 single point on a slab, with a search for lower electronic states, 2 runs (108 to 133 atoms): 154 to 264 s each on 16 vCPUs (AMD EPYC).", "optB88-vdW single point on a slab, with a search for lower electronic states, 2 runs (108 to 133 atoms): 47 to 67 s each on 16 vCPUs (AMD EPYC).", "RPBE single point on a slab, with a search for lower electronic states, 2 runs (108 to 133 atoms): 34 to 56 s each on 16 vCPUs (AMD EPYC).", "rev-vdW-DF2 force constants of an adsorbate by finite differences in the DFT code, 5 runs (133 atoms): 554 to 1,327 s each on 16 vCPUs (AMD EPYC, Intel Xeon)."]}